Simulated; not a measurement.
{"material": "amorphous As₃₇Sb₂₂Te₄₁", "nominal_atomic_percent": {"As": 37.0, "Sb": 22.0, "Te": 41.0}, "how_its_cells_were_made": "A learned potential (a NEP) cooled 6 melts of about 100 atoms (starting temperature 1200 K) at 0.7 K/ps, under 0.3 GPa, and another, PET-MAD, annealed them. VASP, in r²SCAN+rVV10 without spin, then relaxed each glass's atoms and volume at 0 K. The melts were cooled under a load, which was chosen to bring six trial glasses near their measured densities. So fast a quench leaves more disorder than a real glass has, and the composition may really crystallise or unmix.", "cell": "Number 6 of 6. One cell's values scatter about the glass's.", "atoms_in_the_cell": {"As": 38, "Sb": 22, "Te": 42}, "structure": {"method": "A learned potential's quench, last relaxed in r²SCAN+rVV10 by our DFT code.", "cubic_cell_side_angstrom": 14.95, "positions_angstrom": {"As": [[14.75, 0.26, 0.42], [11.98, 3.45, 11.1], [11.07, 1.39, 9.94], [5.68, 5.22, 3.13], [7.86, 14.16, 9.64], [1.49, 14.82, 4.07], [9.84, 3.47, 12.36], [3.52, 6.38, 14.92], [11.48, 4.66, 0.44], [8.83, 2.43, 10.3], [2.64, 10.45, 1.36], [13.04, 13.64, 14.4], [1.56, 6.76, 1.38], [7.12, 12.85, 13.17], [11.93, 9.88, 12.68], [13.03, 2.22, 12.94], [13.68, 3.91, 14.62], [5.2, 7.62, 3.2], [4.93, 0.58, 11.72], [13.1, 0.35, 5.82], [12.38, 8.22, 14.46], [5.41, 14.52, 9.48], [0.01, 13.65, 2.42], [3.98, 3.31, 9.38], [10.64, 14.81, 11.85], [1.55, 12.6, 0.63], [0.8, 8.95, 0.57], [8.04, 12.97, 7.47], [8.26, 12.19, 11.05], [4.66, 4.43, 0.96], [9.35, 4.48, 8.99], [14.93, 1.78, 4.86], [5.07, 8.08, 0.75], [14.47, 11.61, 14.52], [10.75, 1.54, 13.69], [0.78, 13.33, 7.16], [13.7, 14.44, 8.07], [4.82, 3.09, 11.68]], "Sb": [[10.52, 8.84, 1.35], [13.92, 5.14, 8.02], [6.77, 0.29, 4.41], [9.3, 10.72, 8.45], [2.56, 7.35, 3.84], [10.62, 12.08, 4.31], [3.78, 10.64, 8.19], [1.21, 0.66, 12.63], [8.42, 9.81, 14.47], [8.15, 5.84, 2.22], [9.46, 1.32, 4.77], [5.23, 5.7, 8.74], [4.68, 10.86, 4.41], [11.9, 4.19, 4.55], [14.78, 1.61, 9.2], [1.99, 8.85, 13.09], [13.58, 8.85, 10.77], [6.0, 1.93, 8.32], [7.62, 13.34, 1.97], [2.23, 3.58, 1.88], [12.56, 8.98, 7.12], [1.67, 5.72, 10.3]], "Te": [[1.83, 10.55, 3.87], [3.16, 0.96, 2.34], [4.78, 12.8, 2.12], [4.33, 12.79, 6.44], [8.1, 10.99, 3.44], [4.36, 11.96, 11.48], [13.38, 2.12, 1.6], [12.18, 10.96, 2.18], [2.52, 3.19, 13.0], [7.22, 0.51, 13.0], [8.02, 3.9, 6.78], [10.52, 14.53, 2.74], [8.78, 3.15, 1.51], [12.1, 11.22, 8.87], [9.39, 12.72, 14.56], [1.22, 2.73, 7.01], [10.76, 6.37, 13.52], [11.81, 7.09, 9.13], [0.79, 10.92, 8.19], [0.55, 11.18, 12.12], [2.02, 14.94, 9.98], [9.95, 9.34, 6.01], [7.49, 5.78, 10.39], [1.11, 7.28, 8.08], [13.11, 13.88, 11.79], [4.54, 10.24, 13.73], [4.77, 1.77, 5.81], [14.02, 12.77, 5.18], [6.41, 10.48, 10.26], [14.73, 6.61, 12.27], [9.57, 5.68, 5.28], [12.01, 2.92, 7.22], [10.09, 14.52, 6.91], [13.74, 6.14, 5.44], [7.2, 6.96, 14.58], [2.7, 4.56, 4.46], [9.54, 9.11, 11.94], [4.05, 7.18, 10.89], [3.2, 13.99, 13.85], [6.39, 1.81, 2.05], [4.65, 8.6, 6.52], [12.46, 6.21, 2.28]]}}, "density": {"method": "The volume that VASP's r²SCAN+rVV10 gave after the learned potential's quench.", "known_error": "It was about 4% under the measured density in 32 chalcogenide glasses and films.", "g_per_cm3": 5.41}, "thermal_conductivity": {"method": "Calculated by the harmonic theory of Allen and Feldman, in r²SCAN+rVV10 without spin, by our plane-wave PAW DFT code. That relaxed the cell's atoms again at its volume, to 0.003 eV/Å, and found its force constants by perturbation theory, at 300 eV and Γ. They were interpolated to 4×4×4 wavevectors, with the long-ranged forces of the Born charges. A mode's diffusivity sums its couplings to the others by the heat flux, and we gave that sum's delta function a Gaussian's standard deviation of 0.31 meV, which is four spacings of the lower half of the modes. The modes have Bose–Einstein statistics, and the structure is frozen at every temperature. Anharmonicity, the long free paths of sound waves, any electrons' heat and a film's interfaces are left out.", "known_error": "It usually reads low, and it failed its check on changes. For about 35 chalcogenide glasses and films at room temperature, it gave a median of about 0.75 of the measured value, and 0.6 to 1.15 for eight in ten. Most bulk selenides read about 0.7, as did Ge₂Sb₂Te₅, the best-measured film, while one laboratory's films and two Te-rich glasses mostly read high. It followed the changes among bulk Ge–Ga–Se glasses, but among like tellurides it did worse than assuming none. Other temperatures are unchecked, and many such glasses soften or crystallise below 600 K.", "at_300_k_w_per_m_k": 0.133, "along_x_y_and_z_at_300_k_w_per_m_k": [0.122, 0.139, 0.139], "by_temperature_w_per_m_k": {"100 K": 0.126, "150 K": 0.13, "200 K": 0.132, "250 K": 0.133, "300 K": 0.133, "400 K": 0.134, "500 K": 0.134, "600 K": 0.134}}, "dielectric_response": {"method": "Perturbation theory in r²SCAN+rVV10 by our DFT code, on one shifted k-point, with the ions' part from the harmonic modes at Γ. One soft mode can dominate that part in a cell.", "known_error": "These weren't checked against measurements, and defect levels in a quenched cell's gap can inflate them. In 99 chalcogenide cells the electronic constant was a median 6% above that of a method in VASP, and the static one 9%. In this cell, the program warned that the k-points may be too few for this response.", "electronic_dielectric_constant": 18.5, "static_dielectric_constant": 34.5, "mean_born_charges_e": {"As": 0.29, "Sb": 2.56, "Te": -1.6}}, "run_times": ["r²SCAN+rVV10 relaxation, perturbation theory with a field and Allen–Feldman sums in our DFT code (102 atoms): 3,843 s on 16 vCPUs (AMD EPYC)."]}